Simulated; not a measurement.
{"formula": "Ge4SiSe6", "space_group": "Cc", "property": "relaxed structure and formation energy", "method": {"name": "r²SCAN+rVV10", "program": "dft", "known_error": "On compounds with a large volume per atom in our tests, it missed measured formation enthalpies by 0.06 eV per atom and volumes by 1.7% on average. Its competing phases and elements may have used any of our builds. Put on one zero, their energies agreed within 0.13 meV per atom in nine of ten, but about one magnetic run in fifty ended in another state."}, "notes": ["The hull is built from a list of measured and predicted phases of these elements, in the same method. Most of those were relaxed by a learned potential and then loosely by DFT, which in a few left the potential's cell as it was.", "A label such as Ge1 counts that element's sites, in the structure's order.", "Our list of phases has no other structure of this formula, so none was compared.", "The gap in r²SCAN+rVV10 is typically 20 to 30% too narrow, by our tests."], "caution": "Some of these results are doubtful; see the notes after them.", "values": {"formation_energy_eV_per_atom": -0.183, "energy_above_hull_meV_per_atom": 131, "cohesive_energy_eV_per_atom": 3.57, "band_gap_eV": 1.32, "gap_is_direct": false, "least_direct_gap_eV": 1.44, "density_g_per_cm3": 4.37, "volume_Å3_per_atom": 27.34, "magnetic_order": "none", "dimensions_of_bonding": 3, "is_polar": true, "nearest_neighbours_Å": {"Si–Se": 2.24, "Ge–Se": 2.47}, "neighbours": {"Ge1": "5 Se (3 at 2.47 to 2.65 and 2 at 3.29 to 3.37 Å) [GeSe₃ trigonal pyramid]", "Ge2": "4 Se (3 at 2.56 to 2.65 and 1 at 3.24 Å) [distorted GeSe₃ trigonal pyramid; 1 more Se at 3.43 Å]", "Ge3": "5 Se at 2.47 to 3.17 Å [1 more Se at 3.50 Å]", "Ge4": "3 Se (1 at 2.53, 1 at 2.58 and 1 at 2.67 Å) [distorted GeSe₃ trigonal pyramid]", "Si": "4 Se at 2.24 to 2.31 Å [SiSe₄ tetrahedron, angles 104 to 121°]", "Se1": "4 Ge (2 at 2.65, 1 at 2.67 and 1 at 2.76 Å)", "Se2": "1 Si at 2.31 Å and 3 Ge (1 at 2.56, 1 at 2.65 and 1 at 3.17 Å)", "Se3": "3 Ge (2 at 2.47 and 1 at 3.24 Å, the nearest two 92° apart)", "Se4 and Se6": "1 Si at 2.24 to 2.25 Å and 2 Ge (1 at 2.53 to 2.59 and 1 at 3.06 to 3.29 Å)", "Se5": "1 Si at 2.29 Å and 2 Ge at 2.58 and 2.61 Å"}, "shortest_distances_of_other_pairs_Å": {"Ge–Si": 3.4, "Ge–Ge": 3.54}, "lowest_mixture_of_other_formulas": [{"formula": "GeSe", "space_group": "R-3m", "share_of_atoms": 0.727, "formation_energy_eV_per_atom": -0.242, "structure_is_from": "Alexandria"}, {"formula": "SiSe2", "space_group": "P2_1/c", "share_of_atoms": 0.273, "formation_energy_eV_per_atom": -0.504, "structure_is_by_analogy": true}], "energy_above_that_mixture_meV_per_atom": 131}, "structure": {"cell": {"a": 16.217, "b": 6.899, "c": 13.115, "beta": 124.92}, "sites": [["Ge", "4a", 0, 0.0456, 0], ["Ge", "4a", 0.0143, 0.3965, 0.3014], ["Ge", "4a", 0.1684, 0.1619, 0.7972], ["Ge", "4a", 0.3213, 0.3081, 0.1776], ["Si", "4a", 0.2636, 0.2205, 0.5879], ["Se", "4a", 0.0209, 0.2237, 0.8371], ["Se", "4a", 0.1005, 0.2747, 0.5251], ["Se", "4a", 0.1345, 0.1673, 0.2084], ["Se", "4a", 0.3037, 0.4678, 0.5134], ["Se", "4a", 0.3041, 0.0499, 0.0241], ["Se", "4a", 0.3563, 0.1923, 0.796]], "relaxed_in": "r²SCAN+rVV10", "before_relaxation": {"source": "a calculated one from the Alexandria database", "space_group": "Cc", "cell": {"a": 16.284, "b": 7.033, "c": 13.233, "beta": 124.05}, "sites": [["Ge", "4a", 0, 0.0523, 0], ["Ge", "4a", 0.0163, 0.3936, 0.3053], ["Ge", "4a", 0.1721, 0.1489, 0.7978], ["Ge", "4a", 0.3202, 0.2975, 0.1793], ["Si", "4a", 0.2641, 0.2275, 0.5897], ["Se", "4a", 0.0192, 0.2305, 0.835], ["Se", "4a", 0.0999, 0.2674, 0.5285], ["Se", "4a", 0.1345, 0.1774, 0.2073], ["Se", "4a", 0.3001, 0.4773, 0.5129], ["Se", "4a", 0.3068, 0.0397, 0.0274], ["Se", "4a", 0.3555, 0.2064, 0.7967]]}}, "notes_on_the_results": {"notes": ["DFT reaches this structure both by itself and after a learned potential has taken the relaxation's first steps. No distortion of lower symmetry was looked for, except any that an order of spins or orbitals brings, so the crystal may be unstable against one.", "In a separate calculation of its elastic constants at 0 K, a strain lowered the structure's energy, so it came out mechanically unstable. These values are for it undistorted.", "Through its 3 to 5 Se, each Ge shares edges with 0 to 2 Ge and 0 to 1 Si, and corners with 5 to 8 Ge (Ge–Se–Ge 86 to 168°) and 1 to 3 Si. Through its 4 Se, Si shares an edge with 1 Ge, and corners with 8 Ge.", "The formation energy is relative to diamond Ge, diamond Si and trigonal Se.", "The GeSe in the mixture lies 29 meV per atom below a measured form, which is in space group Pnma (COD 1528768).", "The SiSe₂ in the mixture lies 15 meV per atom below a measured form, which is in space group Ibam (COD 2107125).", "No moments survive from a start with parallel spins.", "The band gap is indirect, from a point near k = (0.72, 0.17, 0.13) to a point near k = (0, 0.2, 0). The least direct gap lies at a point near k = (0.6, 0.2, 0.2). Here k is in the reciprocal axes of the conventional cell."]}, "run_times": {"relaxation_and_ground_state": ["The learned potential PET-MAD, first guess at the structure, which DFT may not use (22 atoms): 14 s on 4 vCPUs (AMD EPYC).", "r²SCAN+rVV10 single point, 2 runs (22 atoms, 24 k-points, spin-polarised): 36 to 43 s each on 4 vCPUs (AMD EPYC).", "r²SCAN+rVV10 single point (22 atoms, 72 k-points): 19 s on 16 vCPUs (AMD EPYC).", "r²SCAN+rVV10 relaxation (22 atoms, 24 k-points, 10 steps): 6 s on one H100 GPU.", "r²SCAN+rVV10 relaxation (22 atoms, 12 k-points, 8 steps): 76 s on 4 vCPUs (Intel Xeon 6975P-C).", "r²SCAN+rVV10 single point with band energies, 2 runs (22 atoms, 24 k-points): 18 s (bands at 28 k-points) and 42 s (bands at 54 k-points) on 16 vCPUs.", "Together these used 32 vCPU-minutes and 6 s of an H100."]}}